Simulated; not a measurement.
{"formula": "Mg2HgSe3", "space_group": "Cc", "property": "point defect", "of": {"defect": "interstitial Se"}, "method": {"name": "r²SCAN+rVV10 supercell at one k-point, searched from several starting structures in PBEsol, corrected for its size, and set against HSE06's band edges", "program": "VASP 6.6.1, with our DFT code for the band edges and the permittivity, and pydefect 0.10.1 for the correction"}, "notes": ["Charges from +4 to −2 were calculated, in a supercell of 48 atoms whose images lie 11.2 Å apart. There, at one mean-value k-point, away from Γ, VASP relaxed 23 defect structures with PBEsol, and then, with r²SCAN+rVV10, the best at each charge that the defect held. A relaxation stops, often at its first step in the second functional, once it is predicted to gain under 4 meV more in the first or 8 meV in the second, and that gain is counted. One that runs out of steps may have up to 50 meV left. The size correction (after Kumagai and Oba) uses a static permittivity of 9.6 to 10.8 by axis.", "Each charge's spin was chosen at a k-point that splits degenerate levels, and in PBEsol unless another came close there, so a higher one may be the true one. Only its likeliest places were calculated, so a lower one may have been missed. Only the nearest neighbours are listed, so longer bonds may be left out.", "The remaining notes are on the crystal's structure and ground state.", "The gap in r²SCAN+rVV10 is typically 20 to 30% too narrow, by our tests."], "caution": "Some of these results are doubtful; see the notes after them.", "structure": {"cell": {"a": 7.337, "b": 12.709, "c": 7.361, "beta": 109.6}, "sites": [["Mg", "4a", 0, 0.0821, 0], ["Mg", "4a", 0.0043, 0.2491, 0.5003], ["Hg", "4a", 0.0036, 0.4137, -0.0001], ["Se", "4a", 0.3707, 0.0876, 0.116], ["Se", "4a", 0.3745, 0.2571, 0.6309], ["Se", "4a", 0.3896, 0.4161, 0.1309]], "relaxed_in": "r²SCAN+rVV10", "starting_structure": "a calculated one from the Alexandria database"}, "values": {"stable_charges": null, "transition_levels": null, "formation_energy_with_fermi_level_at_valence_band_top_eV": null, "formation_energy_with_fermi_level_in_mid_gap_eV": null}, "ground_state": {"method": "r²SCAN+rVV10", "program": "our DFT code", "energy_above_hull_meV_per_atom": 33, "magnetic_order": "none"}, "notes_on_the_results": {"notes": ["The band edges are HSE06's, by our DFT code, 2.2 eV apart. Aligned by the mean electrostatic potential, HSE06's valence-band top lies 0.30 eV below r²SCAN+rVV10's, and its conduction-band bottom 0.18 eV above r²SCAN+rVV10's, whose gap is 1.72 eV with the supercell's settings. These values leave out spin–orbit coupling, which narrows the ground state's gap by 0.10 eV. Unless it is said below, a deep level stays put while those edges move, so its depth changes by that edge's shift.", "The defect's levels aren't settled, since at a charge of +4, +3 and −2 the whole cell rearranged. Started from the same rearrangement, the perfect supercell gains nothing that matters in PBEsol, so the rearrangement is the defect's own, and reaches too far for this cell.", "The study goes on without counting those runs of the defect, so none of the numbers below is settled. That leaves no calculated state at a charge of −2, though one there may be stable. It may lie far lower, so any formation energy below may be far too high, and any charge beyond those that were calculated is a guess. As the Fermi level rises through the gap, the defect's charge goes from +2 to +1, then 0. (+2/+1) lies 0.36 eV above the valence-band top and 1.84 eV below the conduction-band bottom. (+1/0) lies 0.56 eV above the valence-band top and 1.64 eV below the conduction-band bottom.", "At a charge of 0, it has 1 Se at 2.40 Å, 2 Mg at 2.63 Å and 1 Hg at 2.68 Å, and one Se atom has moved 1.3 Å away from it. At a charge of +1, with one unpaired electron and 62% of the atoms' spin on two Se, it has 1 Se at 2.32 Å, 2 Mg at 2.72 Å and 1 Hg at 2.81 Å, and one Se atom has moved 1.2 Å away from it. At a charge of +2, it has 2 Se at 2.35 to 2.48 Å and 1 Mg at 2.65 Å, and one Mg atom has moved 1.5 Å away from it.", "Formation energy, not settled: 1.41 eV with the Fermi level in mid-gap (0.49 eV at the valence-band top and 1.41 eV at the conduction-band bottom), under the conditions of growth that favour the defect most, with a chemical potential, counted from the element at 0 K, of −0.07 eV for Se, in equilibrium with solid MgSe from the Materials Project and solid MgSe₂ from the Materials Project. Under the conditions that favour it least, it costs 0.44 eV more. These energies put the crystal 33 meV per atom above its competing phases of other formulas, so it is taken as level with them, which narrows the chemical potentials' range or fixes them.", "At a charge of +1 the defect can capture an electron from the conduction-band bottom, which frees 1.64 eV. Its luminescence isn't settled, since its levels aren't, so these numbers are only for information. The atoms then move, by 5.9 amu^½ Å in mass-weighted distance, and give 0.36 eV to phonons, so the emission peaks at 1.28 eV. Of that relaxation, 0.14 eV is the correction for the cell's size, mostly for the ions' polarisation beyond it. The motion and its forces are only those within the cell. By the forces that set off that motion, the phonons' mean energy is 25 meV, and so the Huang–Rhys factor is 14. That makes the band 0.23 eV wide at half its height in the cold, and 0.33 eV at 300 K. The two states' parabolas cross 1.1 eV up, which is the classical barrier to capture without light. Any error in HSE06's gap passes into these energies.", "At a charge of +4 and +3 at least one starting structure didn't settle, or rearranged the whole cell, and is left out.", "These further numbers aren't settled. States at a charge of +4, +3 and −2 aren't counted, since the whole cell rearranged. If they are counted, then by r²SCAN+rVV10's own states, at +4, +3, +2, +1, 0, −1 and −2, (+3/+2) lies 0.07 eV above the valence-band top, the uncounted state at a charge of +4 misses being stable by 0.19 eV and the uncounted state at a charge of −2 misses being stable by 0.71 eV."], "on_the_method": {"known_error": "This sort of defect wasn't checked systematically, but donors' levels deeper than 0.1 eV were 0.4 eV from measured ones on average, and anion vacancies' 0.6 eV; formation energies were 0.5 eV off for Schottky and Frenkel pairs, nearly all in halides, and a like calculation of neutral oxygen vacancies was 0.8 eV off."}}, "run_times": {"this_property": ["Our DFT code, r²SCAN single point, 2 runs (12 atoms): 9 s (3×3×3 k-mesh) and 46 s (5×5×5 k-mesh) on 4 vCPUs.", "Our DFT code, r²SCAN single point with band energies, 2 runs (12 atoms, 3×3×3 k-mesh): 12 s (bands at 13 k-points) and 52 s (bands at 78 k-points) on 4 vCPUs.", "Our DFT code, HSE06 single point with band energies (12 atoms, 3×3×3 k-mesh, bands at 2 k-points): 83 s on 16 vCPUs (AMD EPYC).", "Our DFT code, r²SCAN single point with band energies (12 atoms, 4×4×4 k-mesh, bands at 4 k-points): 14 s on 4 vCPUs (AMD EPYC 9R45).", "Our DFT code, r²SCAN DFPT Γ-point phonons, permittivity and Born charges with their ground state (12 atoms, 60 k-points, further k-points of its own for the field's response): 4.9 min on 4 vCPUs (AMD EPYC 9R45).", "pydefect, finite-size charge corrections, 27 runs: 1 to 3 s each on 4 vCPUs, summing to 55 s.", "Its runs, timed or not, include those on the perfect crystal, and any on an element, but not those behind its hull of competing phases."]}}